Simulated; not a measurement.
{"formula": "Bi14O16(SeO4)5", "space_group": "C2", "property": "second-order optical susceptibility", "method": {"name": "r²SCAN perturbation theory to third order, for the electrons at low frequency with the ions held", "program": "The DFT code, with our own scripts for the figures over directions", "known_error": "In our tests on 17 crystals with gaps over 1.5 eV in r²SCAN, a main entry was typically 15% from the one measured with infrared light and at worst 3 times it, in NaNO₂, and small entries were far rougher."}, "notes": ["The response has local fields but no excitons, and keeps r²SCAN's own gap, which is about 3.1 eV on its k-mesh, though a mesh can miss the band edges.", "d is half of χ⁽²⁾, in Voigt's notation with x along a, y along b and z normal to both. Symmetry, and Kleinman's at low frequency, gives the entries that aren't listed, and all change sign in the inverted crystal.", "A powder's d is Kurtz and Perry's root mean square over orientations, which ignores phase matching. The largest d is a size, without its sign.", "Miller's ratio is the powder's d over the cube of the mean linear susceptibility.", "Where a cation has a lone pair, as Pb, Bi and Sn can, r²SCAN can greatly overstate the polar distortion, as it did in PbTiO₃ and Sn₂P₂S₆.", "The tests that give the known error had no compound of Bi.", "The values leave out spin–orbit coupling.", "The remaining notes are on the crystal's structure and ground state.", "With spin–orbit coupling a gap in r²SCAN is usually too narrow, so it needn't be nearer the real one than the gap without."], "caution": "The crystal's structure or ground state is in some doubt; see the notes after the results.", "values": {"powder_d_pm_per_V": 0.99, "largest_d_with_pump_and_harmonic_polarised_alike_pm_per_V": 1.72, "light_polarised_for_that_d": "at θ = 47° from z and φ = 65° from x", "d_pm_per_V": {"d23": -1.03, "d22": -0.96, "d14": -0.57, "d16": -0.05}, "refractive_indices_for_light_polarised": {"at θ = 3° from z and φ = 180° from x": 2.157, "along b": 2.218, "at θ = 87° from z and φ = 0° from x": 2.246}, "miller_ratio_pm_per_V": 0.017}, "structure": {"cell": {"a": 35.095, "b": 5.72, "c": 8.316, "beta": 101.44}, "sites": [["Bi", "4c", 0.0262, 0.0028, 0.3217], ["Bi", "4c", 0.0513, 0.499, 0.6129], ["Bi", "4c", 0.1021, 0.4945, 0.2621], ["Bi", "4c", 0.1314, 0.9895, 0.5538], ["Bi", "4c", 0.1788, 0.0031, 0.2172], ["Bi", "4c", 0.2107, 0.5707, 0.5323], ["Bi", "4c", 0.2441, 0, 0.8178], ["Se", "2a", 0, 0.4949, 0], ["Se", "4c", 0.0796, 0.0038, 0.938], ["Se", "4c", 0.1682, 0.5238, 0.893], ["O", "2b", 0, 0.2317, 0.5], ["O", "2b", 0, 0.7249, 0.5], ["O", "4c", 0.0132, 0.3366, 0.8538], ["O", "4c", 0.0356, 0.6575, 0.1016], ["O", "4c", 0.0443, 0.8658, 0.8116], ["O", "4c", 0.0669, 0.1319, 0.0991], ["O", "4c", 0.0732, 0.2731, 0.4307], ["O", "4c", 0.0778, 0.7592, 0.4444], ["O", "4c", 0.0967, 0.1939, 0.823], ["O", "4c", 0.1139, 0.8183, 0.0203], ["O", "4c", 0.1344, 0.5819, 0.7304], ["O", "4c", 0.1479, 0.2227, 0.3695], ["O", "4c", 0.1519, 0.7395, 0.3828], ["O", "4c", 0.1575, 0.4089, 0.0602], ["O", "4c", 0.1938, 0.7643, 0.9525], ["O", "4c", 0.1997, 0.9244, 0.6181], ["O", "4c", 0.1992, 0.3426, 0.8296], ["O", "4c", 0.2295, 0.7376, 0.3308], ["O", "4c", 0.232, 0.2197, 0.3066]], "relaxed_in": "r²SCAN", "starting_structure": "a guess, made by putting other elements into another crystal's structure, and relaxing or resizing it with learned potentials"}, "ground_state": {"method": "r²SCAN", "program": "dft", "energy_above_hull_meV_per_atom": 0, "magnetic_order": "none"}, "notes_on_the_results": {"notes": ["The remaining notes are on the crystal's structure and ground state.", "The ground state's band edges weren't searched for again with spin–orbit coupling, so its gap with that may be too wide.", "Without spin–orbit coupling, a wide gap in r²SCAN of an oxide of Bi is typically within about 10% of the measured edge of absorption."]}, "run_times": {"this_property": ["r²SCAN DFPT Raman tensors and χ⁽²⁾ with their ground state (55 atoms, 6 k-points, 48-point k-mesh for the density and further k-points of its own for the field's response): 21 min on 16 vCPUs (Intel Xeon)."]}}